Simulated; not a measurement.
{"formula": "AgInTe1.25Se0.75", "space_group": "I-42d", "property": "random alloy", "of": {"alloy": "AgIn(Te1-xSex)2", "x": 0.375}, "method": {"name": "r²SCAN+rVV10 on a special quasirandom cell of 80 atoms, at 0 K and without the entropy of mixing; the gap is HSE06's without spin–orbit coupling, self-consistent on one k-point, plus what a dense mesh adds in the end members, and with degenerate band edges averaged", "program": "The DFT code, and icet 4.0 for the arrangement", "known_error": "In our tests on 14 alloys of tetrahedral semiconductors, the gap (with spin–orbit coupling, where that was calculated) was on average 0.2 eV narrower than the measured one (mostly at low temperature); outside the nitrides the bowing was on average 0.1 eV off, and usually too small; and six alloys' interaction parameters lay on average 0.03 eV from those fitted to phase diagrams, usually above."}, "notes": ["The distances are means over each shared site's 4 nearest atoms.", "The formation energy is relative to fcc Ag, fcc In, trigonal Te and trigonal Se."], "structure": {"cell": {"a": 6.337, "c": 12.396}, "sites": [["Ag", "4a", 0, 0, 0], ["In", "4b", 0, 0, 0.5], [{"Te": 0.625, "Se": 0.375}, "8d", 0.2491, 0.25, 0.125]], "relaxed_in": "r²SCAN+rVV10", "starting_structure": "one between the relaxed AgInTe2 and AgInSe2, both begun in the structure of AgInTe2, which is a measured one from the Crystallography Open Database"}, "values": {"band_gap_eV": 0.88, "band_gap_with_spin_orbit_eV": null, "gap_type": "direct", "valence_top_at": "Γ", "conduction_bottom_at": "Γ", "bowing_at_this_x_eV": 0.39, "end_members_gaps_in_this_structure_eV": {"AgInTe2": 0.99, "AgInSe2": 0.93}, "mixing_energy_meV_per_atom": 8.5, "interaction_parameter_eV_per_shared_site": 0.072, "formation_energy_eV_per_atom": -0.382, "density_g_per_cm3": 5.89, "volume_Å3_per_atom": 31.11, "volume_above_vegards_law_percent": -0.2, "mean_nearest_neighbour_distances_Å": {"Ag–Te": 2.77, "Ag–Se": 2.65, "In–Te": 2.79, "In–Se": 2.62}}, "ground_state": {"method": "r²SCAN+rVV10", "program": "dft", "energy_above_hull_meV_per_atom": 8}, "notes_on_the_results": {"notes": ["The gap with spin–orbit coupling has no value, since the coupling may have inverted r²SCAN+rVV10's bands, whose gap is 0.42 eV without it. Taken as it stands, the coupling's change of −0.13 eV would give 0.75 eV.", "The structure is the supercell's average, in AgInTe2's symmetry, and the atoms lie up to 0.31 Å from its sites. A learned potential took the relaxation's first steps, and DFT finished it."]}, "run_times": {"this_property": ["r²SCAN+rVV10 single point, 4 runs (8 atoms): from 6 s (32 k-points, spin-polarised) to 13 s (128 k-points) on 4 vCPUs, summing to 37 s.", "r²SCAN+rVV10 relaxation (8 atoms, 75 k-points, 4 steps): 10 s on 4 vCPUs (AMD EPYC 9R45).", "r²SCAN+rVV10 single point with band energies, 2 runs (8 atoms, 5×5×5 k-mesh): 11 s (bands at 3 k-points) and 65 s (bands at 61 k-points) on 4 vCPUs.", "r²SCAN+rVV10+SOC single point with band energies, 2 runs (8 atoms, 75 k-points): 10 s (bands at 9 k-points) and 49 s (with a search for the band edges over many further k-points) on 16 vCPUs.", "The learned potential PET-MAD, first guess at the structure, which DFT may not use (8 atoms): 13 s on 4 vCPUs (AMD EPYC).", "r²SCAN+rVV10 single point, 7 runs (8 atoms): from 7 s (75 k-points, light settings) to 24 s (80 k-points) on 4 vCPUs, summing to 1.8 min.", "r²SCAN+rVV10 relaxation (8 atoms, 75 k-points, 5 steps): 14 s on 4 vCPUs (Intel Xeon).", "r²SCAN+rVV10 relaxation (80 atoms, 2×2×2 k-mesh, 5 steps): 81 s on 16 vCPUs (AMD EPYC).", "r²SCAN+rVV10 single point with band energies, 5 runs (8 atoms): from 8 s (10 k-points, bands at 1 k-point) to 30 s (5×5×5 k-mesh, bands at 70 k-points) on 4 vCPUs, summing to 68 s.", "r²SCAN+rVV10 single point with band energies (80 atoms, 1 k-point, bands at 1 k-point): 13 s on 16 vCPUs (AMD EPYC).", "The learned potential PET-MAD, relaxations of the shaken end members, with the choice of their supercell (80 atoms): 50 s on 4 vCPUs (AMD EPYC).", "HSE06 single point with band energies, 4 runs (8 atoms, bands at 1 k-point): from 16 s (10 k-points) to 36 s (75 k-points) on 16 vCPUs, summing to 89 s.", "icet and the learned potential PET-MAD, search for a special quasirandom structure, and its relaxation to start DFT from (80 atoms): 40 s on 4 vCPUs (AMD EPYC).", "r²SCAN+rVV10+SOC single point with band energies, 2 runs (8 atoms, 10 k-points, bands at 1 k-point): 20 to 27 s each on 4 vCPUs.", "r²SCAN+rVV10+SOC single point with band energies (80 atoms, 1 k-point, bands at 1 k-point): 3.6 min on 16 vCPUs (Intel Xeon).", "HSE06 single point with unfolded bands (80 atoms, 1 k-point, bands at 1 k-point): 30 min on 32 vCPUs (Intel Xeon).", "Together these used 19 vCPU-hours.", "Of these, the runs added for a random alloy's supercell (methods run: r²SCAN+rVV10, a learned potential, HSE06, r²SCAN+rVV10+SOC) used 18 vCPU-hours.", "A calculation may also rest on runs that weren't added for it.", "Its runs, timed or not, include those on its pure end members."]}}